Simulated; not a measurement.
{"material": "amorphous SiO₂/largely crystalline HfO₂ with an oxide layer of 75% Cs and 25% Ga", "family": "dipole layers between amorphous silica and largely crystalline hafnia", "design": {"dopant": "Ga", "codopant": "Cs", "share": 75}, "added_cations_1e14_per_cm2": {"Cs": 5.44, "Ga": 1.81}, "method": "Learned potentials made this structure. NEP89 quenched the two films, and PET-MAD relaxed them, and then, with every mass set to 25 u, melted the middle of the stack at 5000 K, held it at 3200 K for 4.5 ps, cooled it to 1400 K in 9 ps and then to 100 K, and relaxed it. r²SCAN at 500 eV (PAW, Γ point, dipole correction) then relaxed it for up to 12 steps, towards 0.12 eV/Å. Atoms tagged 0 stayed where the potentials put them, and those tagged 2 moved as one body. The undoped stacks' and crystalline oxides' values were calculated beforehand in the DFT code, with the same PAW files. A threshold shift is the vacuum step of a blank, which is the same stack with a layer of HfO₂, less this stack's.", "check_against_measurements": "This method missed its check: for six elements, differences between mean shifts were 0.32 V off, where 0.25 was allowed and predicting no change gives 0.44. That supports a large change's direction, and not its size. The other quantities are unchecked. No measured shift was compared for Cs. No measured shift was compared for Ga.", "limits": "There is no silicon channel, gate metal or fixed charge, and the layer was put at the interface by hand. The potentials have no explicit long-range electrostatics. PET-MAD's energies favour large dipoles more than r²SCAN's do, so it probably exaggerates differences between layers. The slab's free faces can set its gap. The melt's height is fixed by an assumed volume for each oxide, which the added thickness mostly repeats.", "note": "This is one small glass. Its step scatters from glass to glass by 0.6 to 1.2 V, depending on the layer, so only the mean of many is a prediction. A state's shares are as the DFT code divides it among the atoms, and another division would give other shares.", "zero_of_the_shifts": "The blank only adds HfO₂ to HfO₂, which should shift nothing, yet its vacuum step lies 0.26 ± 0.05 V from that of the stack with no layer, for an unknown cause. So the zero of these shifts is unsure by about that much, and those from the blank were mostly more negative than the measured ones.", "threshold_shift_of_all_cells_V": {"mean": -1.679, "standard_error": 0.126, "cells": 123, "mean_from_the_stack_with_no_layer": -1.419}, "r2SCAN": {"vacuum_step_hafnia_less_silica_eV": 0.84, "slab_gap_eV": 3.223, "highest_filled_state_shares": {"Si": 0.0, "O": 0.95, "Hf": 0.05, "Cs": 0.0, "Ga": 0.0}, "lowest_empty_state_shares": {"Si": 0.3, "O": 0.68, "Hf": 0.0, "Cs": 0.02, "Ga": 0.0}, "threshold_shift_V": -2.861, "largest_force_left_eV_per_angstrom": 0.105, "dopants": {"Cs": {"effective_coordination_number": 6.09, "oxygen_bond_angstrom": 3.125, "share_of_its_oxygens_on_Si": 0.64, "share_of_its_oxygens_on_Hf": 0.48}, "Ga": {"effective_coordination_number": 3.98, "oxygen_bond_angstrom": 1.864, "share_of_its_oxygens_on_Si": 0.0, "share_of_its_oxygens_on_Hf": 1.0}}, "Si_O_Si_bridges": 45, "oxygens_on_one_Si": 6, "O_O_bonds": 0}, "structure_from_the_learned_potentials": {"cell_angstrom": [10.5, 10.5, 30.0], "elements": "Si O Si O Si O Si Si O O O Si O Si O O O Si O O O O Si O Si O O O O Si O O O O O O Si Si Si Si Si O O O O O Si O O O O O O O O O Si O O O Si Si O O O Si O Si O O Si Si O O Hf Hf O O Hf O Hf O O O O Hf Hf O Hf O Hf O O Hf O O O O O Hf O Hf O O O O Hf O O O O Hf O O Hf O O Hf Hf O O Hf O Hf Hf O Hf O O O Hf O O O Hf O O O O O O Hf Hf O O Cs Ga Cs O Cs Cs Ga O O Cs Cs O O", "tags": "01010000111111011111110110011001001011101000011110000010000101001101001012122112212112211222111221112121111122121111221112221212122122122212122211111111111111", "positions_angstrom": [[3.743, 9.258, 7.282], [4.933, 4.502, 10.54], [0.996, 9.025, 6.44], [3.193, 2.613, 10.812], [5.669, 6.847, 7.448], [3.729, 0.395, 7.495], [1.188, 6.043, 6.121], [9.689, 3.949, 5.89], [7.556, 9.563, 12.464], [2.053, 8.876, 13.074], [8.679, 4.617, 12.487], [8.716, 1.282, 9.362], [0.575, 0.598, 12.718], [1.821, 5.418, 10.193], [6.398, 7.084, 8.873], [8.052, 7.163, 13.449], [4.268, 3.694, 12.934], [7.7, 5.581, 13.476], [0.327, 4.774, 9.969], [8.782, 10.463, 10.301], [6.168, 5.43, 12.859], [2.246, 4.943, 11.709], [3.985, 4.706, 6.242], [7.778, 5.02, 14.958], [2.829, 3.462, 12.176], [5.349, 4.508, 5.316], [6.988, 3.467, 7.15], [8.784, 2.67, 10.302], [1.434, 1.167, 15.333], [10.188, 5.199, 8.555], [9.614, 4.097, 7.517], [10.129, 2.592, 14.485], [8.946, 6.193, 8.84], [3.477, 3.138, 6.481], [1.7, 7.039, 10.02], [4.702, 2.614, 8.562], [5.516, 4.214, 12.028], [8.636, 9.188, 11.321], [3.945, 3.544, 9.671], [4.295, 1.884, 7.178], [8.037, 3.828, 11.184], [2.595, 9.152, 6.133], [4.532, 5.652, 7.493], [8.241, 4.316, 5.184], [0.747, 9.041, 8.051], [2.802, 4.592, 9.172], [1.011, 9.597, 12.16], [8.044, 7.844, 10.618], [10.066, 8.812, 11.96], [8.18, 1.117, 6.146], [0.695, 7.567, 5.774], [9.844, 1.242, 8.155], [0.072, 10.287, 5.952], [0.232, 5.026, 5.303], [1.535, 9.626, 10.541], [2.716, 5.594, 5.717], [6.854, 4.629, 5.999], [5.634, 1.477, 6.366], [7.288, 1.22, 8.557], [6.69, 3.091, 11.804], [9.772, 1.103, 6.504], [7.193, 8.584, 13.792], [5.046, 8.304, 6.945], [3.22, 8.6, 8.675], [7.432, 5.102, 10.368], [7.682, 6.571, 9.712], [6.85, 6.189, 6.508], [1.712, 8.562, 9.333], [0.929, 5.877, 7.732], [10.278, 2.436, 5.706], [0.854, 1.677, 13.926], [7.044, 1.832, 7.061], [1.857, 2.633, 17.612], [3.07, 2.92, 22.803], [5.484, 0.99, 19.411], [1.821, 6.412, 24.39], [5.924, 4.667, 24.813], [4.484, 2.895, 19.115], [2.929, 9.924, 20.707], [0.674, 4.663, 24.816], [1.821, 2.915, 24.389], [1.91, 0.989, 20.052], [8.319, 2.914, 22.804], [4.469, 0.921, 21.137], [6.498, 9.766, 20.174], [9.733, 8.163, 23.285], [7.071, 2.915, 24.39], [1.824, 4.918, 19.68], [2.368, 2.795, 19.419], [0.677, 8.163, 24.81], [4.483, 8.167, 23.285], [5.598, 9.916, 23.0], [4.172, 6.495, 19.007], [5.573, 4.824, 19.505], [9.67, 4.729, 21.244], [0.676, 1.165, 24.812], [8.318, 6.418, 22.803], [6.614, 6.776, 20.013], [10.326, 3.047, 19.304], [7.741, 8.982, 16.998], [3.117, 4.668, 24.762], [8.416, 6.253, 20.666], [0.347, 6.411, 23.0], [0.008, 4.665, 16.866], [4.309, 4.945, 21.125], [9.248, 5.87, 18.866], [5.363, 8.191, 19.33], [8.556, 7.251, 16.622], [0.349, 2.915, 22.999], [3.068, 9.914, 22.802], [4.288, 8.158, 21.154], [9.734, 4.663, 23.286], [8.752, 9.435, 18.684], [7.468, 1.753, 19.573], [8.451, 9.892, 20.566], [9.466, 1.064, 21.172], [8.368, 1.168, 24.761], [1.82, 9.913, 24.387], [8.325, 5.268, 16.948], [6.472, 0.589, 17.448], [5.97, 8.293, 17.441], [9.734, 1.166, 23.286], [5.926, 1.165, 24.815], [7.07, 6.416, 24.388], [8.816, 2.94, 20.652], [3.118, 8.165, 24.76], [2.923, 6.474, 20.636], [3.118, 1.167, 24.755], [1.905, 8.206, 20.285], [8.365, 4.666, 24.758], [4.483, 4.666, 23.286], [7.262, 4.334, 20.452], [8.369, 8.166, 24.762], [8.318, 9.917, 22.804], [0.078, 2.508, 16.529], [5.597, 2.916, 23.001], [3.068, 6.416, 22.803], [5.926, 8.168, 24.812], [9.54, 0.868, 17.043], [0.345, 9.914, 23.0], [6.499, 5.054, 17.729], [4.486, 1.165, 23.284], [7.072, 9.915, 24.391], [5.597, 6.417, 22.998], [8.472, 3.167, 16.971], [0.534, 6.44, 14.011], [0.23, 4.783, 18.722], [7.401, 1.772, 14.398], [1.878, 2.752, 13.195], [4.583, 9.434, 11.436], [0.927, 9.299, 17.649], [7.99, 1.586, 17.738], [9.237, 8.112, 21.116], [5.646, 8.351, 13.919], [4.71, 6.121, 15.679], [4.05, 10.242, 15.615], [4.128, 9.938, 18.981], [7.825, 9.421, 15.029]]}, "structure_after_r2SCAN": {"cell_angstrom": [10.5, 10.5, 30.0], "elements": "Si O Si O Si O Si Si O O O Si O Si O O O Si O O O O Si O Si O O O O Si O O O O O O Si Si Si Si Si O O O O O Si O O O O O O O O O Si O O O Si Si O O O Si O Si O O Si Si O O Hf Hf O O Hf O Hf O O O O Hf Hf O Hf O Hf O O Hf O O O O O Hf O Hf O O O O Hf O O O O Hf O O Hf O O Hf Hf O O Hf O Hf Hf O Hf O O O Hf O O O Hf O O O O O O Hf Hf O O Cs Ga Cs O Cs Cs Ga O O Cs Cs O O", "tags": "01010000111111011111110110011001001011101000011110000010000101001101001012122112212112211222111221112121111122121111221112221212122122122212122211111111111111", "positions_angstrom": [[3.743, 9.258, 7.282], [4.922, 4.445, 10.576], [0.996, 9.025, 6.44], [3.119, 2.589, 10.757], [5.669, 6.847, 7.448], [3.729, 0.395, 7.495], [1.188, 6.043, 6.121], [9.689, 3.949, 5.89], [7.582, 9.36, 12.556], [2.001, 8.512, 13.03], [8.704, 4.411, 12.451], [8.71, 1.222, 9.368], [0.775, 0.416, 12.716], [1.828, 5.391, 10.181], [6.398, 7.084, 8.873], [8.141, 6.877, 13.417], [4.223, 3.537, 12.91], [7.754, 5.31, 13.51], [0.339, 4.747, 9.95], [8.72, 10.412, 10.324], [6.197, 5.216, 12.902], [2.283, 4.934, 11.687], [3.985, 4.706, 6.242], [7.852, 4.641, 14.939], [2.772, 3.404, 12.143], [5.349, 4.508, 5.316], [6.988, 3.467, 7.15], [8.813, 2.61, 10.266], [1.81, 1.063, 15.208], [10.188, 5.199, 8.555], [9.614, 4.097, 7.517], [10.195, 2.158, 14.598], [8.946, 6.193, 8.84], [3.477, 3.138, 6.481], [1.711, 7.004, 9.98], [4.702, 2.614, 8.562], [5.504, 4.041, 12.048], [8.619, 9.115, 11.344], [3.927, 3.52, 9.677], [4.295, 1.884, 7.178], [8.016, 3.72, 11.147], [2.595, 9.152, 6.133], [4.532, 5.652, 7.493], [8.241, 4.316, 5.184], [0.747, 9.041, 8.051], [2.82, 4.592, 9.147], [1.058, 9.407, 12.159], [8.014, 7.787, 10.622], [10.072, 8.736, 11.897], [8.18, 1.117, 6.146], [0.695, 7.567, 5.774], [9.844, 1.242, 8.155], [0.072, 10.287, 5.952], [0.232, 5.026, 5.303], [1.584, 9.552, 10.56], [2.716, 5.594, 5.717], [6.854, 4.629, 5.999], [5.634, 1.477, 6.366], [7.288, 1.22, 8.557], [6.67, 2.945, 11.724], [9.772, 1.103, 6.504], [7.365, 8.308, 13.87], [5.046, 8.304, 6.945], [3.22, 8.6, 8.675], [7.437, 5.034, 10.348], [7.673, 6.519, 9.721], [6.85, 6.189, 6.508], [1.724, 8.54, 9.33], [0.929, 5.877, 7.732], [10.278, 2.436, 5.706], [0.987, 1.512, 13.909], [7.044, 1.832, 7.061], [2.204, 2.026, 17.732], [3.376, 2.133, 22.765], [5.838, 0.216, 19.398], [2.127, 5.625, 24.351], [6.23, 3.88, 24.775], [4.889, 2.138, 19.073], [3.236, 9.199, 20.671], [0.98, 3.876, 24.778], [2.128, 2.127, 24.351], [2.283, 0.326, 20.055], [8.625, 2.127, 22.765], [4.808, 0.164, 21.1], [6.834, 8.998, 20.154], [10.039, 7.375, 23.247], [7.377, 2.128, 24.352], [2.076, 4.178, 19.707], [2.852, 2.139, 19.501], [0.983, 7.376, 24.772], [4.79, 7.379, 23.247], [5.904, 9.129, 22.962], [4.458, 5.768, 18.985], [5.898, 4.106, 19.496], [9.985, 3.956, 21.184], [0.982, 0.378, 24.774], [8.624, 5.63, 22.765], [6.889, 6.015, 20.048], [10.407, 2.346, 19.096], [8.031, 8.372, 16.992], [3.423, 3.881, 24.723], [8.701, 5.491, 20.666], [0.653, 5.624, 22.962], [0.307, 4.075, 16.878], [4.546, 4.127, 21.043], [9.494, 5.196, 18.836], [5.674, 7.439, 19.323], [8.897, 6.652, 16.556], [0.655, 2.128, 22.961], [3.374, 9.127, 22.764], [4.578, 7.399, 21.121], [10.04, 3.876, 23.248], [9.094, 8.751, 18.648], [7.762, 1.027, 19.537], [8.786, 9.121, 20.55], [9.781, 0.299, 21.124], [8.674, 0.381, 24.723], [2.126, 9.126, 24.348], [8.583, 4.66, 16.932], [6.846, -0.131, 17.416], [6.317, 7.572, 17.451], [10.04, 0.378, 23.247], [6.232, 0.378, 24.777], [7.376, 5.628, 24.35], [9.1, 2.173, 20.617], [3.424, 7.378, 24.722], [3.212, 5.747, 20.619], [3.424, 0.379, 24.716], [2.208, 7.486, 20.229], [8.671, 3.879, 24.72], [4.79, 3.879, 23.248], [7.557, 3.584, 20.447], [8.675, 7.378, 24.723], [8.624, 9.129, 22.766], [0.397, 1.963, 16.625], [5.903, 2.128, 22.963], [3.374, 5.628, 22.765], [6.232, 7.38, 24.774], [9.917, 0.274, 17.047], [0.651, 9.127, 22.961], [6.771, 4.432, 17.705], [4.792, 0.378, 23.246], [7.378, 9.128, 24.352], [5.903, 5.63, 22.96], [8.688, 2.567, 16.916], [0.544, 6.199, 14.25], [0.479, 4.087, 18.763], [7.517, 1.452, 14.412], [1.721, 2.766, 13.101], [4.504, 7.954, 11.674], [1.189, 8.522, 17.629], [8.334, 0.944, 17.706], [9.552, 7.337, 21.075], [5.83, 8.076, 14.136], [4.825, 5.598, 15.869], [4.254, 10.008, 15.79], [4.454, 9.184, 18.952], [8.187, 9.0, 15.064]]}, "run_times": ["melt and quench of 2 cells with the learned potential PET-MAD, 64 runs (158 atoms): 3,193 to 6,081 s each on 4 vCPUs (AMD EPYC).", "r²SCAN relaxation, 125 runs (158 atoms): 126 to 1,366 s each on 16 vCPUs (AMD EPYC, Intel Xeon).", "HSE06 single point, 4 runs (158 atoms): 643 to 978 s each on 16 vCPUs (AMD EPYC, Intel Xeon)."]}